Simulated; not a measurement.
{"formula": "GdCoO3", "space_group": "Pnma", "property": "relaxed structure and formation energy", "method": {"name": "r²SCAN+U (U = 2.3 eV on Co)", "program": "dft", "known_error": "On oxides and halides with a U in our tests, it missed measured formation enthalpies by 0.03 eV per atom and volumes by 1% on average. Its competing phases and elements may have used any of our builds. Put on one zero, their energies agreed within 0.13 meV per atom in nine of ten, but about one magnetic run in fifty ended in another state."}, "notes": ["A learned potential took the relaxation's first steps, and DFT finished it. No distortion of lower symmetry was looked for, except any that an order of spins or orbitals brings, so the crystal may be unstable against one.", "The hull is built from a list of measured and predicted phases of these elements, in the same method. Most of those were relaxed by a learned potential and then loosely by DFT, which in a few left the potential's cell as it was.", "The energies of the metals with a U, and of O₂, F₂ and Cl₂, each have a shift that is fitted to measured formation enthalpies.", "A label such as O1 counts that element's sites, in the structure's order.", "The formation energy is relative to ferromagnetic hcp Gd, Co's fitted energy and O₂'s fitted energy.", "In our tests on oxides, the gap in r²SCAN with a U missed measured ones by 0.5 eV on average, and was about as often too wide as too narrow.", "r²SCAN+U can choose the wrong magnetic order, or give one to a crystal that really has none."], "caution": "Some of these results are doubtful; see the notes after them.", "structure": {"cell": {"a": 5.413, "b": 7.458, "c": 5.245}, "sites": [["Gd", "4c", 0.0578, 0.25, 0.486], ["Co", "4a", 0, 0, 0], ["O", "4c", 0.4785, 0.25, 0.5879], ["O", "8d", 0.2062, 0.546, 0.7026]], "relaxed_in": "r²SCAN+U (U = 2.3 eV on Co)", "before_relaxation": {"source": "a guess, made by putting other elements into another crystal's structure, and relaxing or resizing it with learned potentials", "space_group": "Pnma", "cell": {"a": 5.396, "b": 7.45, "c": 5.239}, "sites": [["Gd", "4c", 0.0586, 0.25, 0.486], ["Co", "4a", 0, 0, 0], ["O", "4c", 0.4789, 0.25, 0.5891], ["O", "8d", 0.2052, 0.5465, 0.7023]]}}, "values": {"formation_energy_eV_per_atom": -2.53, "energy_above_hull_meV_per_atom": 0, "band_gap_eV": 1.8, "gap_is_direct": true, "least_direct_gap_eV": 1.8, "density_g_per_cm3": 8.29, "volume_Å3_per_atom": 10.59, "magnetic_order": "ferrimagnetic", "kind_of_order_is_decided_in_this_method": false, "net_moment_μB_per_formula_unit": 3.5, "dimensions_of_bonding": 3, "is_polar": false, "nearest_neighbours_Å": {"Co–O": 1.92, "Gd–O": 2.28}, "neighbours": {"Gd": "8 O at 2.28 to 2.61 Å [1 more O at 3.04 Å]", "Co": "6 O (2 at 1.92, 2 at 1.94 and 2 at 1.95 Å) [CoO₆ octahedron]", "O1": "2 Co at 1.92 Å (151° apart) and 2 Gd at 2.28 and 2.34 Å", "O2": "2 Co at 1.94 and 1.95 Å (151° apart) and 3 Gd (1 at 2.31, 1 at 2.48 and 1 at 2.61 Å)"}, "shortest_distances_of_other_pairs_Å": {"Gd–Co": 3.03, "Gd–Gd": 3.67, "Co–Co": 3.73}, "lowest_mixture_of_other_formulas": [{"formula": "Co3O4", "space_group": "Fd-3m", "share_of_atoms": 0.467, "formation_energy_eV_per_atom": -1.309, "structure_is_from": "the Materials Project"}, {"formula": "Gd2O3", "space_group": "Ia-3", "share_of_atoms": 0.333, "formation_energy_eV_per_atom": -3.81, "structure_is_from": "the Materials Project"}, {"formula": "GdO2", "space_group": "C2/m", "share_of_atoms": 0.2, "formation_energy_eV_per_atom": -3.223, "structure_is_by_analogy": true}], "energy_above_that_mixture_meV_per_atom": -5}, "measured": ["Measured: density 8.397 g/cm³ (perovskite, from unit-cell volume)."], "notes_on_the_results": {"notes": ["Through its 8 O, Gd shares faces with 2 Co, edges with 4 Gd and 4 Co, and corners with 6 Gd and 2 Co. Through its 6 O, Co shares faces with 2 Gd, edges with 4 Gd, and corners with 2 Gd and 6 Co (Co–O–Co 151°).", "Learned potentials relaxed some other structures of this formula and put them higher, and DFT didn't calculate them, so one may still be lower. The nearest are in space groups R-3c and Pm-3m, and are estimated to lie about 25 and 165 meV per atom higher.", "The relaxed crystal is itself among the listed phases, one built by analogy with a form of SmCoO₃.", "The magnetic order is undecided, since the lowest states are too close to rank with confidence.", "The gap depends on the order: in r²SCAN+U and on the same k-points, another state, with opposed spins and no net moment, has a gap that is 0.25 eV wider.", "Occupations of the d shells' natural orbitals, out of 1 for each spin, with U = 2.3 eV on Co: Co, majority 1.00, 0.99 × 2, 0.33, 0.32 and minority 1.00, 0.99 × 2, 0.32, 0.29.", "The band gap is direct, at Γ. Both edges of the gap belong to the majority spin."]}, "run_times": {"relaxation_and_ground_state": ["The learned potential PET-OMat, first guess at the structure, which DFT may not use (20 atoms): 11 s on 4 vCPUs (AMD EPYC).", "r²SCAN+U single point, 16 runs (20 atoms, spin-polarised): from 23 s (48 k-points, light settings) to 2.6 min (54 k-points, light settings) on 4 vCPUs (Intel Xeon), summing to 13 min.", "r²SCAN+U single point, 16 runs (spin-polarised): from 17 s (20 atoms, 120 k-points, light settings) to 2.7 min (40 atoms, 24 k-points, light settings) on 16 vCPUs, summing to 24 min.", "r²SCAN+U search for the lowest filling of the orbitals, 2 runs (20 atoms, 18 k-points, spin-polarised, light settings): 8.3 to 19 min each on 4 vCPUs (Intel Xeon).", "r²SCAN+U relaxation, 4 runs (spin-polarised): from 53 s (20 atoms, 54 k-points, 10 steps) to 4.2 min (40 atoms, 100 k-points, 5 steps) on 16 vCPUs, summing to 7.5 min.", "r²SCAN+U single point (40 atoms, 100 k-points, spin-polarised): 42 min on 32 vCPUs (Intel Xeon).", "r²SCAN+U single point (20 atoms, 200 k-points, spin-polarised): 10 min on 16 vCPUs (Intel Xeon).", "r²SCAN+U relaxation, 2 runs (spin-polarised, 6 steps): 22 min (20 atoms, 200 k-points) and 36 min (40 atoms, 100 k-points) on 32 vCPUs (Intel Xeon).", "r²SCAN+U single point with band energies, 2 runs (20 atoms, 200 k-points, spin-polarised): 56 s (bands at 15 k-points) and 74 s (bands at 101 k-points) on 16 vCPUs (Intel Xeon).", "Together these used 68 vCPU-hours."]}}